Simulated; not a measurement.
{"subject": "A step of wet etching: the Si–N bond of Si(NH₂)₂(OH)–NH₂, attacked in water by H₂PO₄⁻, with 3 further water molecules", "context": "The cluster is a free molecule that stands for one site of silicon nitride, with no lattice to hold it. The etchant is met in hot phosphoric acid. Clusters and etchants are crossed systematically, so this needn't be a workable etch, and one step's rate isn't a film's etch rate.", "cluster_smiles": "N[Si:1](N)(O)[NH2:2]", "etchant_smiles": "[O-:3]P(O)(O)=O", "numbered_atoms": "1 is the centre, 2 leaves it, and 3 or an atom like it attacks. Protons on N, O, S and halogens are free to move, so the names are of the starting forms.", "total_charge": -1, "method": {"search": "A learned potential (OrbMol-v2), with a correction for the solvent that we fitted to DFT, searched at random for the complexes, intermediates and saddles, with protons passing directly or by way of the other molecules. It kept only paths on which the named etchant breaks the named bond, though a water may bind the centre too, and which leave the cluster's other bonds whole. So an attack by another of the molecules, on another bond or on a capping group may be faster. Most of that search ran on a quicker network that we taught to copy the potential, which then refined the lowest. All structures are closed shells, so no path by way of radicals, or of the solid's own electrons and holes, was searched.", "structures_and_vibrations": "B3LYP-D4 in PySCF, in a C-PCM continuum of water with SMD's radii (but at least 2 Å for metals), then converged the lowest candidates, followed each saddle downhill to both its ends by relaxations in short steps, and gave the vibrations, by differences of its forces. Its basis is def2-SVP on H to F, and def2-TZVP on heavier atoms without the main groups' f functions, with diffuse functions on N, chalcogens and halogens. Every structure, vibration and energy here is from DFT or beyond. ", "energies": "Final energies are single points by PySCF, in the def2-TZVPD basis with density fitting, in SMD's continuum of water at 25 °C, with SMD18's radii for Br and I and at least 2 Å for each metal. Elements past Kr have def2's scalar-relativistic core potentials, and there is no other relativity, no spin–orbit coupling and no counterpoise correction. The second continuum is C-PCM, with 1.2 times the van der Waals radii (1.32 Å for H, and at least 2.4 Å for metals) and no surface tensions. The values in a vacuum are on the same structures. There most ions with two or more negative charges don't bind their last electrons, which only the basis holds in. CCSD(T) is a composite estimate of its basis limit in a vacuum, with ωB97M-V's solvation energy added: Hartree–Fock in quadruple zeta, MP2's correlation extrapolated from triple and quadruple zeta (both by PySCF), and Psi4's DLPNO-CCSD(T) less its local MP2 in triple zeta, with its normal cut-offs, but for a tight one on pairs and looser ones on triples. The bases are jun-cc-pV(n+d)Z for H, B to F and Al to Cl, cc-pwCVnZ for the d block, and aug-cc-pwCVnZ less its highest diffuse shell for the heavier p block, with core potentials from Cu on. The d block's outer cores and the heavier p block's d shells are correlated, and other cores are frozen. On 14 small reactions of ours, the local approximation was 0.014 eV (0.6% of their mean size) from canonical CCSD(T) on average, and at most 0.04 eV (3%), and bound every complex a little too weakly. ωB97M-V was repeated in def2-QZVPPD, as a check of the basis. Psi4 repeated ωB97M-V as a second code, with PCMSolver's IEF-PCM on the same spheres, in the median of five tilings. It began from PySCF's orbitals in a small basis, and took from PySCF SMD's surface tensions and any core potentials' integrals.", "charges_and_bond_orders": "Charges, Wiberg's bond orders (both in intrinsic atomic orbitals) and frontier levels are ωB97M-V's in SMD. Atoms are numbered by their lines in that point's own structure, and angles are in degrees.", "free_energies": "A free energy adds to each method's energy the zero-point and thermal terms of a rigid rotor and harmonic oscillator, with Grimme's free-rotor entropy for soft modes, at 1 mol/L. Each state is the lowest arrangement that was found for it, with no symmetry number or entropy of conformers, so values are for one bond. Changes of conformer and of hydrogen bonds, the moves of protons away from an intermediate's centre or within the reactants' and products' complexes, and a metal's uptake of water are all taken to be fast.", "barriers_and_rates": "The barrier is the largest rise in free energy along the path, from the separate reactants, their complex, or any intermediate that is reached before that rise's top. B3LYP-D4, with estimated thermal terms, judges which minima off the path are so reached. But where such a minimum seemed deep enough to raise the barrier, and its way in lay within about 30 kJ/mol of that top, ωB97M-V at 25 °C settles it for all methods. Every method's barrier is along the path that is lowest by ωB97M-V, which needn't be its own lowest. Rates are Eyring's, with no tunnelling or recrossing. The continuum is that of pure water at 25 °C at every temperature, which is a rough stand-in for a hot or concentrated bath, and its own entropy is counted in the energy. Bringing molecules together costs a gas's entropy here, so a barrier from the separate reactants probably grows too fast with temperature, by roughly 15 kJ/mol in 100 K, and these rates give no reliable activation energy."}, "known_errors": "These calculations missed their check against measurements, in every method. On 31 measured rates of molecules in water, ωB97M-V's barriers are 13 kJ/mol (17%) off on average, which is over a hundredfold in rate. It orders 49 of 53 clearly different pairs of molecules' rates rightly, but its differences are about as far off as the measured ones are large. Against 19 etch rates of Si, Ge and their compounds, each taken as one site's barrier, it's 27 kJ/mol (30%) off, and orders only 16 of 21 clear pairs rightly, so it doesn't predict selectivities. Its 22 activation energies are 30 kJ/mol (51%) too low on average. No molecule tested an oxidation, fluoride's attack on Si, or any bond of Si or Ge but Si–O, and nothing tested HfO₂, ZrO₂, a low-k film or any III–V compound but AlN. For Si–N bonds, ωB97M-V's barriers are 38 kJ/mol (40%) too low on average against six etch rates of silicon nitride, and they wrongly make it faster than silica in dilute HF. In our own tests, three new searches in place of the one, with an earlier and less thorough way of following them up, moved 102 barriers by 4 kJ/mol (6%) on average, 13 of them by over 10, and by at most 26. Converging and vibrating the structures again in a triple-zeta basis on every atom moved 21 smaller cases' barriers by 1.2 kJ/mol (1.4%) on average, and by at most 4. The forces leave out the grid's response. Adding it, on a finer grid, moved 34 structures' free energies by 0.3 kJ/mol on average (0.4% of a typical barrier), and by at most 3.", "separate_reactants": {"about": "The zero of every level is the cluster alone at 1 mol/L, and the etchant together with its waters at 1 mol/L, each in the continuum.", "cluster": {"centre": "Si2", "centre's_charge": 1.79, "centre's_neighbours": [{"atoms": "Si2–N4", "group": "NH₂, which leaves", "length_ang": 1.707, "bond_order": 0.83, "charge": -1.06, "hydrogen_bonds_accepted": 0}, {"atoms": "Si2–N1", "group": "NH₂", "length_ang": 1.719, "bond_order": 0.8, "charge": -1.07, "hydrogen_bonds_accepted": 0, "angle_from_the_leaving_atom": 105}, {"atoms": "Si2–N3", "group": "NH₂", "length_ang": 1.716, "bond_order": 0.8, "charge": -1.06, "hydrogen_bonds_accepted": 0, "angle_from_the_leaving_atom": 106}, {"atoms": "Si2–O5", "group": "OH", "length_ang": 1.669, "bond_order": 0.7, "charge": -0.93, "hydrogen_bonds_accepted": 0, "angle_from_the_leaving_atom": 119}], "highest_filled_eV": -9.306, "lowest_empty_eV": 0.772}, "etchant_with_its_waters": {"molecules": "H₂PO₄⁻ + 3 H₂O", "highest_filled_eV": -10.132}}, "mechanism": "associative: the centre takes a new group, and the bond breaks afterwards", "lowest_path_found": [{"point": "the reactants' complex", "molecules": "SiH₈N₃O⁺ + HPO₄²⁻ + 3 H₂O", "free_energy_at_25_C_kJ_per_mol": {"ωB97M-V": 9.5, "PBE0-D3(BJ)": -2.9, "r²SCAN-D4": -5.2, "LC-ωPBE-D3(BJ)": 3.5, "ωB97M-V in C-PCM": 20.1}, "energy_without_thermal_terms_by_ωB97M-V_kJ_per_mol": -59.5, "centre": "Si2", "centre's_charge": 1.83, "centre's_neighbours": [{"atoms": "Si2–N5", "group": "NH₃, which leaves", "length_ang": 1.841, "bond_order": 0.53, "charge": -0.82, "hydrogen_bonds_accepted": 0}, {"atoms": "Si2–N1", "group": "NH₂", "length_ang": 1.701, "bond_order": 0.83, "charge": -1.05, "hydrogen_bonds_accepted": 1, "angle_from_the_leaving_atom": 103}, {"atoms": "Si2–N3", "group": "NH₂", "length_ang": 1.684, "bond_order": 0.89, "charge": -1.05, "hydrogen_bonds_accepted": 0, "angle_from_the_leaving_atom": 114}, {"atoms": "Si2–O4", "group": "OH", "length_ang": 1.621, "bond_order": 0.81, "charge": -0.95, "hydrogen_bonds_accepted": 0, "angle_from_the_leaving_atom": 102}]}, {"point": "saddle 1", "what": "Between the two ends of its descents, Si2–O9 forms.", "unstable_mode_per_cm": "67i", "that_mode_mostly_changes": ["Si2–O9"], "free_energy_at_25_C_kJ_per_mol": {"ωB97M-V": 26.0, "PBE0-D3(BJ)": 22.5, "r²SCAN-D4": 16.3, "LC-ωPBE-D3(BJ)": 22.1, "ωB97M-V in C-PCM": 38.0}, "energy_without_thermal_terms_by_ωB97M-V_kJ_per_mol": -39.7, "centre": "Si2", "centre's_charge": 1.8, "centre's_neighbours": [{"atoms": "Si2–N5", "group": "NH₃, which leaves", "length_ang": 1.885, "bond_order": 0.51, "charge": -0.77, "hydrogen_bonds_accepted": 0}, {"atoms": "Si2–N1", "group": "NH₂", "length_ang": 1.723, "bond_order": 0.77, "charge": -1.03, "hydrogen_bonds_accepted": 1, "angle_from_the_leaving_atom": 104}, {"atoms": "Si2–N3", "group": "NH₂", "length_ang": 1.687, "bond_order": 0.88, "charge": -1.04, "hydrogen_bonds_accepted": 0, "angle_from_the_leaving_atom": 97}, {"atoms": "Si2–O4", "group": "OH", "length_ang": 1.625, "bond_order": 0.81, "charge": -0.94, "hydrogen_bonds_accepted": 0, "angle_from_the_leaving_atom": 96}, {"atoms": "Si2–O9", "group": "O(P)", "length_ang": 2.635, "bond_order": 0.12, "charge": -1.07, "hydrogen_bonds_accepted": 1, "angle_from_the_leaving_atom": 170}]}, {"point": "intermediate 1", "what": "an adduct", "molecules": "SiH₉PN₃O₅⁻ + 3 H₂O", "free_energy_at_25_C_kJ_per_mol": {"ωB97M-V": -27.9, "PBE0-D3(BJ)": -30.4, "r²SCAN-D4": -35.4, "LC-ωPBE-D3(BJ)": -31.8, "ωB97M-V in C-PCM": -21.4}, "energy_without_thermal_terms_by_ωB97M-V_kJ_per_mol": -103.7, "note": "It's the same molecule as intermediate 2, but for its conformer and any protons away from the centre, with a like group named as the one that leaves. So no saddle need be crossed between them.", "centre": "Si2", "centre's_charge": 1.76, "centre's_neighbours": [{"atoms": "Si2–N5", "group": "NH₃, which leaves", "length_ang": 2.03, "bond_order": 0.39, "charge": -0.77, "hydrogen_bonds_accepted": 0}, {"atoms": "Si2–N1", "group": "NH₂", "length_ang": 1.72, "bond_order": 0.82, "charge": -1.04, "hydrogen_bonds_accepted": 0, "angle_from_the_leaving_atom": 88}, {"atoms": "Si2–N3", "group": "NH₂", "length_ang": 1.756, "bond_order": 0.72, "charge": -1.01, "hydrogen_bonds_accepted": 1, "angle_from_the_leaving_atom": 88}, {"atoms": "Si2–O4", "group": "OH", "length_ang": 1.683, "bond_order": 0.68, "charge": -0.91, "hydrogen_bonds_accepted": 1, "angle_from_the_leaving_atom": 84}, {"atoms": "Si2–O10", "group": "O(P)", "length_ang": 1.776, "bond_order": 0.53, "charge": -1.0, "hydrogen_bonds_accepted": 0, "angle_from_the_leaving_atom": 179}]}, {"point": "saddle 2", "what": "Between the two ends of its descents, Si2–N5 breaks.", "unstable_mode_per_cm": "95i", "that_mode_mostly_changes": ["Si2–N5"], "free_energy_at_25_C_kJ_per_mol": {"ωB97M-V": -13.8, "PBE0-D3(BJ)": -15.5, "r²SCAN-D4": -18.7, "LC-ωPBE-D3(BJ)": -13.8, "ωB97M-V in C-PCM": -11.1}, "energy_without_thermal_terms_by_ωB97M-V_kJ_per_mol": -72.8, "centre": "Si2", "centre's_charge": 1.83, "centre's_neighbours": [{"atoms": "Si2–N5", "group": "NH₃, which leaves", "length_ang": 2.732, "bond_order": 0.12, "charge": -0.84, "hydrogen_bonds_accepted": 0}, {"atoms": "Si2–N1", "group": "NH₂", "length_ang": 1.724, "bond_order": 0.78, "charge": -1.01, "hydrogen_bonds_accepted": 1, "angle_from_the_leaving_atom": 78}, {"atoms": "Si2–N3", "group": "NH₂", "length_ang": 1.732, "bond_order": 0.76, "charge": -1.01, "hydrogen_bonds_accepted": 1, "angle_from_the_leaving_atom": 79}, {"atoms": "Si2–O4", "group": "OH", "length_ang": 1.662, "bond_order": 0.73, "charge": -0.95, "hydrogen_bonds_accepted": 0, "angle_from_the_leaving_atom": 177}, {"atoms": "Si2–O10", "group": "O(P)", "length_ang": 1.665, "bond_order": 0.67, "charge": -0.99, "hydrogen_bonds_accepted": 0, "angle_from_the_leaving_atom": 74}]}, {"point": "the products' complex", "molecules": "SiH₇PN₂O₆²⁻ + NH₄⁺ + 2 H₂O", "free_energy_at_25_C_kJ_per_mol": {"ωB97M-V": -71.7, "PBE0-D3(BJ)": -73.6, "r²SCAN-D4": -84.8, "LC-ωPBE-D3(BJ)": -77.7, "ωB97M-V in C-PCM": -52.8}, "energy_without_thermal_terms_by_ωB97M-V_kJ_per_mol": -153.5, "centre": "Si2", "centre's_charge": 1.79, "centre's_neighbours": [{"atoms": "Si2–N5", "group": "NH₄, which leaves", "length_ang": 4.013, "bond_order": 0, "charge": -0.62, "hydrogen_bonds_accepted": 0}, {"atoms": "Si2–N1", "group": "NH₂", "length_ang": 1.742, "bond_order": 0.76, "charge": -1.03, "hydrogen_bonds_accepted": 1}, {"atoms": "Si2–N3", "group": "NH₃", "length_ang": 2.025, "bond_order": 0.38, "charge": -0.77, "hydrogen_bonds_accepted": 0}, {"atoms": "Si2–O4", "group": "OH", "length_ang": 1.68, "bond_order": 0.7, "charge": -0.94, "hydrogen_bonds_accepted": 0}, {"atoms": "Si2–O10", "group": "O(P)", "length_ang": 1.745, "bond_order": 0.57, "charge": -1.02, "hydrogen_bonds_accepted": 0}, {"atoms": "Si2–O12", "group": "OH", "length_ang": 1.674, "bond_order": 0.71, "charge": -0.96, "hydrogen_bonds_accepted": 0}]}], "barrier": {"at_25_C_kJ_per_mol": {"ωB97M-V": 26.0, "PBE0-D3(BJ)": 25.4, "r²SCAN-D4": 21.5, "LC-ωPBE-D3(BJ)": 22.1, "ωB97M-V in C-PCM": 38.0}, "range_over_the_methods_kJ_per_mol": 16.5, "that_range_as_percent_of_ωB97M-V's_barrier": 63, "by_ωB97M-V_it_runs": "from the separate reactants to saddle 1", "its_parts_by_ωB97M-V_kJ_per_mol": {"energy_in_a_vacuum": 92.0, "the_continuum": -131.7, "zero_point_energy": 14.7, "thermal_enthalpy": -1.5, "minus_T_times_entropy": 52.6}, "the_same_rise_by_the_structures'_B3LYP-D4_kJ_per_mol": 23.5, "the_same_rise_in_repeats_kJ_per_mol": {"ωB97M-V/def2-QZVPPD": 29.6, "ωB97M-V by Psi4": 25.7}}, "rates": [{"celsius": 25, "barrier_by_ωB97M-V_kJ_per_mol": 26.0, "log10_of_the_rate_per_second_with_1_mol_per_L_of_etchant": {"ωB97M-V": 8.2, "PBE0-D3(BJ)": 8.4, "r²SCAN-D4": 9.0, "LC-ωPBE-D3(BJ)": 8.9, "ωB97M-V in C-PCM": 6.1}, "log10_of_the_dilute_rate_constant_from_the_separate_reactants_by_ωB97M-V_L_per_mol_s": 8.2}, {"celsius": 80, "barrier_by_ωB97M-V_kJ_per_mol": 36.3, "log10_of_the_rate_per_second_with_1_mol_per_L_of_etchant": {"ωB97M-V": 7.5, "PBE0-D3(BJ)": 8.0, "r²SCAN-D4": 8.9, "LC-ωPBE-D3(BJ)": 8.1, "ωB97M-V in C-PCM": 5.7}}, {"celsius": 160, "barrier_by_ωB97M-V_kJ_per_mol": 51.6, "log10_of_the_rate_per_second_with_1_mol_per_L_of_etchant": {"ωB97M-V": 6.7, "PBE0-D3(BJ)": 7.2, "r²SCAN-D4": 7.9, "LC-ωPBE-D3(BJ)": 7.2, "ωB97M-V in C-PCM": 5.3}}], "another_path": {"mechanism": "associative: the centre takes a new group, and the bond breaks afterwards", "points": ["the reactants' complex", {"point": "saddle 3", "what": "Between the two ends of its descents, Si2–O10 forms.", "unstable_mode_per_cm": "51i", "that_mode_mostly_changes": ["Si2–O10"], "free_energy_at_25_C_kJ_per_mol": {"ωB97M-V": 37.5, "PBE0-D3(BJ)": 33.4, "r²SCAN-D4": 28.0, "LC-ωPBE-D3(BJ)": 34.5, "ωB97M-V in C-PCM": 56.7}, "energy_without_thermal_terms_by_ωB97M-V_kJ_per_mol": -26.9, "centre": "Si2", "centre's_charge": 1.81, "centre's_neighbours": [{"atoms": "Si2–N5", "group": "NH₂, which leaves", "length_ang": 1.691, "bond_order": 0.85, "charge": -1.06, "hydrogen_bonds_accepted": 0}, {"atoms": "Si2–N1", "group": "NH₂", "length_ang": 1.709, "bond_order": 0.82, "charge": -1.02, "hydrogen_bonds_accepted": 1, "angle_from_the_leaving_atom": 118}, {"atoms": "Si2–N3", "group": "NH₃", "length_ang": 1.882, "bond_order": 0.5, "charge": -0.78, "hydrogen_bonds_accepted": 0, "angle_from_the_leaving_atom": 104}, {"atoms": "Si2–O4", "group": "OH", "length_ang": 1.618, "bond_order": 0.82, "charge": -0.92, "hydrogen_bonds_accepted": 1, "angle_from_the_leaving_atom": 114}, {"atoms": "Si2–O10", "group": "O(P)", "length_ang": 2.781, "bond_order": 0.09, "charge": -1.14, "hydrogen_bonds_accepted": 0, "angle_from_the_leaving_atom": 87}]}, {"point": "intermediate 2", "what": "an adduct", "molecules": "SiH₉PN₃O₅⁻ + 3 H₂O", "free_energy_at_25_C_kJ_per_mol": {"ωB97M-V": -28.4, "PBE0-D3(BJ)": -33.2, "r²SCAN-D4": -36.7, "LC-ωPBE-D3(BJ)": -35.2, "ωB97M-V in C-PCM": -19.9}, "energy_without_thermal_terms_by_ωB97M-V_kJ_per_mol": -101.4, "note": "It's the same molecule as intermediate 1, but for its conformer and any protons away from the centre, with a like group named as the one that leaves. So no saddle need be crossed between them.", "centre": "Si2", "centre's_charge": 1.76, "centre's_neighbours": [{"atoms": "Si2–N5", "group": "NH₂, which leaves", "length_ang": 1.749, "bond_order": 0.74, "charge": -1.01, "hydrogen_bonds_accepted": 1}, {"atoms": "Si2–N1", "group": "NH₂", "length_ang": 1.753, "bond_order": 0.74, "charge": -1.01, "hydrogen_bonds_accepted": 1, "angle_from_the_leaving_atom": 125}, {"atoms": "Si2–N3", "group": "NH₃", "length_ang": 2.028, "bond_order": 0.39, "charge": -0.77, "hydrogen_bonds_accepted": 0, "angle_from_the_leaving_atom": 88}, {"atoms": "Si2–O4", "group": "OH", "length_ang": 1.67, "bond_order": 0.72, "charge": -0.95, "hydrogen_bonds_accepted": 0, "angle_from_the_leaving_atom": 118}, {"atoms": "Si2–O10", "group": "O(P)", "length_ang": 1.772, "bond_order": 0.54, "charge": -1.0, "hydrogen_bonds_accepted": 0, "angle_from_the_leaving_atom": 91}], "imaginary_modes_counted_as_real_per_cm": ["6i"]}, "intermediate 1", "saddle 2", "the products' complex"], "barrier_at_25_C_kJ_per_mol": {"ωB97M-V": 37.5, "PBE0-D3(BJ)": 36.3, "r²SCAN-D4": 33.2, "LC-ωPBE-D3(BJ)": 34.5, "ωB97M-V in C-PCM": 56.7}}, "net_reaction": {"about": "That bond's reaction with the neutral reagent, between separate molecules in the continuum with no explicit water, each at 1 mol/L but for water, which is pure. The form of N[Si](N)(O)OP(=O)(O)O that is used has NH₃(Si) and O(P) in place of the named form's NH₂(Si) and OH(P), since none was found that is clearly lower by ωB97M-V. Against eight measured equilibria, ωB97M-V's net reactions are 28 kJ/mol (109%) too favourable for the four in which HF replaces a borate's OH, and 6 (47%) off on average for the rest.", "smiles": "N[Si](N)(N)O + O=P(O)(O)O >> N + N[Si](N)(O)OP(=O)(O)O", "free_energy_at_25_C_kJ_per_mol": {"ωB97M-V": -73.8, "PBE0-D3(BJ)": -76.4, "r²SCAN-D4": -80.0, "LC-ωPBE-D3(BJ)": -77.8, "CCSD(T)": -74.4, "ωB97M-V in C-PCM": -68.4}, "energy_without_thermal_terms_by_ωB97M-V_kJ_per_mol": -87.3}, "other_saddles_or_held_points": {"about": "These are the structures' own B3LYP-D4 energies, with no thermal terms, above the reactants' complex. None is on the paths above.", "list": [{"between": ["the products' complex", "an adduct"], "is_a_saddle": true, "energy_kJ_per_mol": -7.2, "changing_bonds_ang": ["Si–N 2.93"]}, {"between": ["intermediate 2", "an adduct"], "is_a_saddle": true, "energy_kJ_per_mol": 2.9, "changing_bonds_ang": ["N–H 1.41", "O–H 1.36", "O–H 1.13", "O–H 1.10"]}, {"between": ["intermediate 1", "an adduct"], "is_a_saddle": true, "energy_kJ_per_mol": 8.4, "changing_bonds_ang": ["N–H 1.22", "O–H 1.09", "O–H 1.39", "O–H 1.30"]}, {"between": ["intermediate 1", "an adduct"], "is_a_saddle": true, "energy_kJ_per_mol": 39.8, "changing_bonds_ang": ["O–H 1.22", "O–H 1.21"]}, {"between": ["the reactants' complex", "an adduct"], "is_a_saddle": true, "energy_kJ_per_mol": 45.2, "changing_bonds_ang": ["Si–O 2.53"]}]}, "starts_in_the_search": 8707, "series": ["Si–NH₂, with NH₂ or OH on the centre, in which what changes is the number of OH groups on the centre", "Si(NH₂)₂(OH)–NH₂ with each etchant"], "structures_ang": {"the separate cluster": ["N 0.001 1.604 -0.238", "Si 0.127 -0.075 0.105", "N -1.036 -0.932 1.031", "N 0.137 -0.829 -1.426", "O 1.470 -0.211 1.086", "H -0.708 1.931 -0.892", "H 0.132 2.283 0.509", "H -1.070 -0.804 2.040", "H -1.974 -1.060 0.658", "H 0.073 -1.840 -1.516", "H 0.624 -0.414 -2.216", "H 2.225 0.349 0.857"], "the reactants' complex": ["N -1.889 -0.166 -0.019", "Si -1.380 0.747 -1.361", "N -2.679 1.272 -2.294", "O -0.278 0.089 -2.350", "N -0.426 2.117 -0.583", "O 1.759 -0.936 -1.151", "P 2.568 -0.121 -0.123", "O 3.053 -1.168 1.023", "O 1.672 0.916 0.581", "O 3.840 0.466 -0.687", "O 0.917 -2.294 2.299", "O -0.182 -2.594 -0.218", "O -0.090 0.282 2.469", "H -1.515 0.017 0.915", "H -2.848 -0.508 0.023", "H -2.569 1.552 -3.266", "H -3.538 1.628 -1.883", "H 0.563 -0.294 -1.918", "H -0.951 2.633 0.132", "H -0.106 2.806 -1.274", "H 2.300 -1.604 1.507", "H 0.450 1.711 -0.119", "H 0.460 -2.536 1.457", "H 0.507 -1.431 2.536", "H 0.585 -2.077 -0.581", "H -0.881 -1.908 -0.158", "H 0.051 0.851 3.240", "H 0.608 0.548 1.804"], "saddle 1": ["N 0.063 -2.092 1.683", "Si -1.016 -0.794 1.338", "N -0.824 0.587 2.288", "O -1.487 -0.824 -0.216", "N -2.667 -1.356 2.055", "O 2.891 0.179 -1.519", "P 1.700 -0.440 -0.819", "O 2.259 -1.772 -0.067", "O 1.080 0.415 0.295", "O 0.590 -0.902 -1.784", "O 0.136 0.884 -3.809", "O 2.081 2.607 -2.549", "O 0.181 2.805 -0.455", "H -0.247 -3.024 1.402", "H 0.430 -2.135 2.634", "H -0.098 1.265 2.081", "H -1.576 0.967 2.856", "H -0.742 -0.843 -0.905", "H -2.637 -1.486 3.074", "H -3.428 -0.691 1.866", "H 1.580 -2.028 0.616", "H -2.964 -2.254 1.654", "H 0.260 0.201 -3.101", "H 0.771 1.580 -3.541", "H 1.420 2.832 -1.856", "H 2.464 1.757 -2.213", "H -0.695 2.670 -0.844", "H 0.474 1.893 -0.163"], "intermediate 1": ["N -0.031 -0.217 -3.091", "Si 0.064 0.162 -1.416", "N 1.467 0.875 -0.636", "O -1.333 0.112 -0.478", "N -0.561 2.038 -1.875", "O 0.531 -3.913 -0.325", "P 0.405 -2.504 0.169", "O -0.882 -2.153 0.911", "O 1.654 -2.252 1.153", "O 0.588 -1.487 -1.015", "O -1.813 1.830 1.629", "O 1.564 0.257 2.095", "O -0.968 -0.496 3.018", "H -0.129 0.471 -3.831", "H 0.313 -1.107 -3.438", "H 1.712 1.840 -0.852", "H 2.312 0.309 -0.702", "H -1.375 -0.710 0.070", "H -0.628 2.626 -1.039", "H 0.051 2.529 -2.533", "H -0.954 -1.181 2.293", "H -1.496 2.024 -2.291", "H 1.670 -1.333 1.552", "H -1.660 1.320 0.799", "H 0.670 0.161 2.490", "H 1.424 0.619 1.176", "H -1.604 1.164 2.312", "H -0.994 -0.986 3.853"], "saddle 2": ["N -1.055 1.557 -1.306", "Si -0.281 1.146 0.179", "N 1.197 1.912 0.655", "O -1.377 1.658 1.318", "N 1.464 0.165 -1.682", "O -1.109 -2.732 1.171", "P -0.476 -1.468 1.670", "O -1.199 -0.679 2.732", "O 0.998 -1.850 2.156", "O -0.219 -0.501 0.417", "O -2.399 -0.645 -2.429", "O 2.437 0.332 2.593", "O -1.218 -3.041 -1.570", "H -1.786 2.264 -1.213", "H -0.458 1.787 -2.098", "H 1.061 2.808 1.127", "H 1.915 2.019 -0.060", "H -1.490 0.979 2.024", "H 1.961 0.709 -2.391", "H 2.175 -0.343 -1.153", "H -1.623 -2.198 -1.874", "H 0.920 -0.541 -2.181", "H 1.572 -1.053 2.374", "H -1.940 0.129 -1.999", "H 2.037 0.929 1.894", "H 3.362 0.214 2.328", "H -3.306 -0.613 -2.090", "H -1.161 -2.941 -0.591"], "the products' complex": ["N 0.214 -0.389 2.615", "Si -0.042 -0.745 0.929", "N -0.064 -2.707 1.432", "O -1.565 -1.046 0.286", "N -0.394 -0.191 -3.029", "O -0.432 2.789 -1.114", "P 0.680 1.962 -0.460", "O 1.416 1.081 -1.502", "O 1.657 2.796 0.364", "O -0.055 0.954 0.530", "O 2.701 1.205 2.357", "O 1.260 -1.168 -0.034", "O -2.424 1.062 -1.452", "H -1.759 1.805 -1.317", "H 0.080 -1.095 3.336", "H -0.152 -3.286 0.593", "H -0.846 -2.954 2.045", "H -1.932 -0.287 -0.212", "H -0.349 0.034 -4.028", "H 0.389 0.307 -2.490", "H 1.962 0.575 2.509", "H -0.131 0.510 2.946", "H -0.316 -1.206 -2.910", "H -1.297 0.140 -2.633", "H 0.795 -3.004 1.904", "H 1.518 -0.421 -0.630", "H 2.356 1.800 1.642", "H -3.268 1.479 -1.675"], "saddle 3": ["N -1.583 -0.431 1.034", "Si -1.455 -0.384 -0.670", "N -2.478 1.167 -0.964", "O -0.099 0.150 -1.374", "N -2.266 -1.579 -1.550", "O 2.074 -1.658 1.832", "P 1.769 -2.071 0.278", "O 2.100 -0.810 -0.569", "O 2.710 -3.224 0.007", "O 0.286 -2.388 0.159", "O 2.573 1.550 0.535", "O 0.703 0.667 2.412", "O 0.757 2.825 -1.170", "H -0.097 0.434 1.883", "H -1.322 -1.316 1.466", "H -2.112 1.989 -0.465", "H -3.460 1.058 -0.679", "H 0.810 -0.257 -1.085", "H -2.817 -2.292 -1.078", "H 2.505 0.637 0.127", "H 3.495 1.659 0.808", "H -2.416 -0.040 1.474", "H 0.356 1.949 -1.354", "H -2.494 1.417 -1.960", "H 1.562 -0.858 2.115", "H 1.305 1.136 1.792", "H -1.899 -1.914 -2.438", "H 1.491 2.584 -0.567"], "intermediate 2": ["N -1.192 -0.614 1.821", "Si -0.742 0.312 0.402", "N -1.880 1.840 1.099", "O 0.517 1.396 0.571", "N -1.669 0.369 -1.079", "O 2.023 -2.346 0.977", "P 1.764 -1.395 -0.299", "O 2.589 -0.132 -0.155", "O 2.028 -2.245 -1.513", "O 0.238 -1.023 -0.227", "O 1.155 -1.007 -3.839", "O 1.199 -1.045 3.192", "O 0.091 1.467 -2.970", "H 0.317 -0.788 2.793", "H -1.258 -1.620 1.671", "H -1.813 2.658 0.487", "H -1.560 2.148 2.022", "H 1.389 0.999 0.323", "H -1.727 -0.509 -1.592", "H -0.554 1.155 -2.274", "H 1.468 -1.453 -3.016", "H -1.983 -0.316 2.389", "H 0.769 1.952 -2.478", "H -2.876 1.617 1.190", "H 1.795 -1.891 1.836", "H 1.681 -0.211 3.296", "H -2.581 0.823 -1.091", "H 0.809 -0.139 -3.535"]}, "run_times": ["search by a learned potential (OrbMol-v2) plus a model of solvation (28 atoms): 646 s on 32 vCPUs (AMD EPYC).", "convergence of saddles, with the descents to their ends, by B3LYP-D4 in C-PCM water, in PySCF, 8 runs (28 atoms): 523 to 1,172 s each on 8 vCPUs (AMD EPYC, Intel Xeon).", "relaxation of the lowest candidates by B3LYP-D4 in C-PCM water, in PySCF, 7 runs (16 to 28 atoms): 183 to 541 s each on 8 vCPUs (AMD EPYC, Intel Xeon).", "vibrations by B3LYP-D4 in C-PCM water, in PySCF, 7 runs (28 atoms): 505 to 1,045 s each on 32 vCPUs (AMD EPYC, Intel Xeon).", "def2-TZVPD single points in PySCF, in four functionals in SMD water, and in ωB97M-V also in C-PCM and a vacuum, 12 runs (28 atoms): 515 to 1,087 s each on 8 vCPUs (AMD EPYC, Intel Xeon).", "search by a learned potential (OrbMol-v2) plus a model of solvation, 3 runs (12 to 16 atoms): 66 to 438 s each on 16 vCPUs (AMD EPYC).", "relaxation of the lowest candidates by B3LYP-D4 in C-PCM water, in PySCF, 4 runs (4 to 16 atoms): 19 to 199 s each on 4 vCPUs (AMD EPYC, Intel Xeon).", "vibrations by B3LYP-D4 in C-PCM water, in PySCF, 3 runs (4 to 12 atoms): 12 to 191 s each on 4 vCPUs (AMD EPYC).", "vibrations by B3LYP-D4 in C-PCM water, in PySCF, 2 runs (16 atoms): 172 to 207 s each on 16 vCPUs (AMD EPYC).", "search by a learned potential (OrbMol-v2) plus a model of solvation, 2 runs (4 to 8 atoms): 14 to 161 s each on 4 vCPUs (AMD EPYC).", "ωB97M-V/def2-QZVPPD single point in SMD water, in PySCF, 7 runs (28 atoms): 295 to 430 s each on 16 vCPUs (AMD EPYC, Intel Xeon).", "def2-TZVPD single points in PySCF, in four functionals in SMD water, and in ωB97M-V also in C-PCM and a vacuum, 5 runs (4 to 16 atoms): 14 to 262 s each on 4 vCPUs (AMD EPYC).", "ωB97M-V/def2-QZVPPD single point in SMD water, in PySCF, 2 runs (12 to 16 atoms): 77 to 188 s each on 4 vCPUs (AMD EPYC)."]}